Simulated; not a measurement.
{"formula": "CaC2O4", "space_group": "C2/m", "property": "spin–orbit splittings at the band edges", "method": {"name": "r²SCAN with spin–orbit coupling", "program": "dft", "known_error": "In our tests on 11 semiconductors with no atom heavier than tellurium, r²SCAN's split-off energies were typically 5% under the measured ones (in Carrier and Wei, arXiv:cond-mat/0403409), while its gaps are usually too narrow, and its spin splittings have had only one test against measurement (Sakano et al., arXiv:1205.3005)."}, "notes": ["The bands, and so the gap, were made self-consistent with spin–orbit coupling, with no atom moved.", "The crystal has an inversion, which with time reversal keeps every level twofold, so no band's spins are split.", "Coordinates of k are in the reciprocal axes of the conventional cell.", "The remaining notes are on the crystal's structure and ground state.", "The gap in r²SCAN is typically 20 to 30% too narrow, by our tests."], "values": {"r²SCAN_gap_without_the_coupling_eV": 3.6, "r²SCAN_gap_with_the_coupling_eV": 3.6, "valence_top_at": "zone-boundary point k = (1, 0, 0)", "conduction_bottom_at": "near k = (0, 0.39, 0.5)", "valence_spin_splitting_meV": 0, "valence_spin_splitting_coefficient_α_eV_Å": 0, "conduction_spin_splitting_meV": 0, "conduction_spin_splitting_coefficient_α_eV_Å": 0}, "structure": {"cell": {"a": 9.752, "b": 7.369, "c": 6.215, "beta": 101.65}, "sites": [["Ca", "4i", 0.1789, 0, 0.9661], ["C", "4g", 0, 0.3942, 0], ["C", "4i", 0.0695, 0, 0.4559], ["O", "4i", 0.0547, 0, 0.2492], ["O", "4i", 0.182, 0, 0.5917], ["O", "8j", 0.1122, 0.3182, 0.9818]], "relaxed_in": "r²SCAN", "starting_structure": "a calculated one from the Open Quantum Materials Database"}, "ground_state": {"method": "r²SCAN", "program": "dft", "energy_above_hull_meV_per_atom": 70, "magnetic_order": "none"}, "notes_on_the_results": {"notes": ["Without the coupling, neither edge is a threefold level that lies clear of the other bands, so no split-off energy is given."]}, "run_times": {"this_property": ["r²SCAN+SOC single point with band energies (14 atoms, 45 k-points, with a search for the band edges over many further k-points): 12 s on 16 vCPUs (AMD EPYC)."]}}